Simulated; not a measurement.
{"formula": "BaLaPd10", "space_group": "Pmmm", "property": "electric field gradients and quadrupole couplings", "method": {"name": "r²SCAN", "program": "our DFT code", "known_error": "In our tests on 74 crystals, 83 quadrupole couplings of various elements lay typically 10% from the measured ones, and within 25% four times in five, though small ones can be far off."}, "notes": ["The gradients are for atoms at rest. Vzz is the tensor's principal value of largest size. A coupling is the size of eQVzz/h, for the isotope's tabulated quadrupole moment Q (Stone, IAEA, INDC(NDS)-0833, 2021). A site's number counts its element's sites in the structure's order."], "caution": "Some of these results are doubtful; see the notes after them.", "values": {"sites": {"Ba": {"Vzz_1e21_V_per_m2": 6.95, "asymmetry": 0.18, "isotope": "137Ba", "quadrupole_coupling_size_MHz": 39.7, "highest_NQR_line_MHz": 19.9}, "La": {"Vzz_1e21_V_per_m2": 10.2, "asymmetry": 0.02, "Vzz_axis": "along a", "isotope": "139La", "quadrupole_coupling_size_MHz": 50.7, "highest_NQR_line_MHz": 10.9}, "Pd1": {"Vzz_1e21_V_per_m2": 3.46, "asymmetry": 0.67, "isotope": "105Pd", "quadrupole_coupling_size_MHz": 55.3, "highest_NQR_line_MHz": 15.4}, "Pd2": {"Vzz_1e21_V_per_m2": -5.06, "asymmetry": 0.55, "isotope": "105Pd", "quadrupole_coupling_size_MHz": 80.7, "highest_NQR_line_MHz": 23.0}, "Pd3": {"Vzz_1e21_V_per_m2": -3.56, "asymmetry": 0.47, "isotope": "105Pd", "quadrupole_coupling_size_MHz": 56.8, "highest_NQR_line_MHz": 16.4}, "Pd4": {"Vzz_1e21_V_per_m2": -5.64, "asymmetry": 0.44, "isotope": "105Pd", "quadrupole_coupling_size_MHz": 90.0, "highest_NQR_line_MHz": 26.1}, "Pd5": {"Vzz_1e21_V_per_m2": -4.04, "asymmetry": 0.84, "isotope": "105Pd", "quadrupole_coupling_size_MHz": 64.5, "highest_NQR_line_MHz": 17.5}}}, "structure": {"cell": {"a": 4.423, "b": 5.44, "c": 9.418}, "sites": [["Ba", "1a", 0, 0, 0], ["La", "1g", 0, 0.5, 0.5], ["Pd", "1d", 0.5, 0, 0.5], ["Pd", "1f", 0.5, 0.5, 0], ["Pd", "2q", 0, 0, 0.3411], ["Pd", "2r", 0, 0.5, 0.178], ["Pd", "4v", 0.5, 0.2524, 0.2559]], "relaxed_in": "r²SCAN", "starting_structure": "a calculated one from the Alexandria database"}, "ground_state": {"method": "r²SCAN", "program": "our DFT code", "energy_above_hull_meV_per_atom": 0, "magnetic_order": "none"}, "notes_on_the_results": {"notes": ["The gradient at Pd1, Pd2, Pd3, Pd4 and Pd5 is what is left of large parts that cancel. In our repeats of gradients over 0.3 × 10²¹ V/m² that passed our other checks, our DFT code's and VASP's sizes differed by over a quarter at 3 of 36 sites of Pd and 12 of 55 of Pt.", "At Ba, Pd1, Pd2, Pd3, Pd4 and Pd5, a coarser mesh of k-points may change the gradient by up to a quarter, or by 0.04 × 10²¹ V/m² where it is small.", "Where the asymmetry is near 1, Vzz's sign and axis say little."]}, "run_times": {"this_property": ["Our DFT code, r²SCAN single point with electric field gradients, 2 runs (12 atoms): 13 s (392 k-points) and 28 s (800 k-points) on 16 vCPUs (AMD EPYC)."]}}